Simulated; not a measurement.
{"formula": "La8Co3Ag2", "space_group": "P2/m", "property": "relaxed structure and formation energy", "method": {"name": "r²SCAN", "program": "dft", "known_error": "On alloys and other crystals with few anions or none in our tests, it missed measured formation enthalpies by 0.05 eV per atom and volumes by 1.5% on average. Its competing phases and elements may have used any of our builds. Put on one zero, their energies agreed within 0.13 meV per atom in nine of ten, but about one magnetic run in fifty ended in another state."}, "notes": ["A learned potential took the relaxation's first steps, and DFT finished it. No distortion of lower symmetry was looked for, except any that an order of spins or orbitals brings, so the crystal may be unstable against one.", "The hull is built from a list of measured and predicted phases of these elements, in the same method. Most of those were relaxed by a learned potential and then loosely by DFT, which in a few left the potential's cell as it was.", "In our tests the cohesive energies of 22 transition metals missed by 0.4 eV per atom on average, and a compound carries its elements' errors in proportion.", "The states at the Fermi level are averaged over about 0.1 eV.", "A label such as La1 counts that element's sites, in the structure's order.", "The formation energy is relative to double hcp La, ferromagnetic fcc Co (lower in r²SCAN than its usual form) and fcc Ag.", "Our list of phases has no other structure of this formula, so none was compared.", "r²SCAN puts the magnetic metals Cr, Fe and Co too low in energy beside many of their compounds, so one that has been made can seem unstable, most of all where that element is among its competing phases. In our tests, the formation energies of CoSb, Co₂P, Zr₂Co, HfCo₂, FeGe, FeSi and Cr₃Si lay about 0.1 to 0.2 eV per atom above measured ones, but those of Pt's alloys with Cr or Fe (CrPt₃, FePt, FePt₃ and Fe₃Pt) lay about as far below."], "structure": {"cell": {"a": 8.263, "b": 4.936, "c": 9.806, "beta": 103.17}, "sites": [["La", "2m", 0.174, 0, 0.4104], ["La", "2m", 0.307, 0, 0.0965], ["La", "2n", 0.02, 0.5, 0.8275], ["La", "2n", 0.42, 0.5, 0.6534], ["Co", "1a", 0, 0, 0], ["Co", "2n", 0.2979, 0.5, 0.3132], ["Ag", "2m", 0.2259, 0, 0.7574]], "relaxed_in": "r²SCAN", "before_relaxation": {"source": "a calculated one from the Alexandria database", "space_group": "P2/m", "cell": {"a": 8.34, "b": 4.849, "c": 9.953, "beta": 103.49}, "sites": [["La", "2m", 0.1715, 0, 0.4112], ["La", "2m", 0.3125, 0, 0.1016], ["La", "2n", 0.0267, 0.5, 0.8329], ["La", "2n", 0.4159, 0.5, 0.6474], ["Co", "1a", 0, 0, 0], ["Co", "2n", 0.2882, 0.5, 0.3121], ["Ag", "2m", 0.2354, 0, 0.76]]}}, "values": {"formation_energy_eV_per_atom": -0.03, "energy_above_hull_meV_per_atom": 94, "cohesive_energy_eV_per_atom": 3.98, "band_gap_eV": 0.0, "states_at_fermi_level_per_eV_per_atom": 0.86, "unenhanced_sommerfeld_coefficient_mJ_per_K2_per_mol_of_atoms": 2.04, "density_g_per_cm3": 6.41, "volume_Å3_per_atom": 29.95, "magnetic_order": "none", "dimensions_of_bonding": 3, "is_polar": false, "nearest_neighbours_Å": {"La–Co": 2.28, "La–Ag": 3.16}, "neighbours": {"La1": "2 Co at 2.91 Å (116° apart), 2 Ag at 3.33 and 3.34 Å and 6 La (1 at 3.50, 2 at 3.52 and 3 at 3.70 Å)", "La2": "3 Co (1 at 2.50 and 2 at 3.27 Å), 2 Ag at 3.24 and 3.80 Å and 8 La at 3.50 to 4.06 Å", "La3": "3 Co (1 at 2.67 and 2 at 3.02 Å), 2 Ag at 3.16 Å and 8 La at 3.47 to 4.05 Å", "La4": "2 Co at 2.28 and 3.26 Å, 2 Ag at 3.23 Å and 5 La (1 at 3.55, 2 at 3.70 and 2 at 3.83 Å)", "Co1": "6 La (2 at 2.50 and 4 at 3.02 Å, the nearest two 180° apart) and 2 Ag at 3.34 Å", "Co2": "7 La (1 at 2.28 and 6 at 2.67 to 3.27 Å)", "Ag": "8 La (7 at 3.16 to 3.34 and 1 at 3.80 Å) and 1 Co at 3.34 Å"}, "lowest_mixture_of_other_formulas": [{"formula": "La3CoAg", "space_group": "Pnma", "share_of_atoms": 0.769, "formation_energy_eV_per_atom": -0.143, "structure_is_by_analogy": true}, {"formula": "La4Co", "space_group": "I4_1/amd", "share_of_atoms": 0.128, "formation_energy_eV_per_atom": -0.05, "structure_is_from": "Alexandria"}, {"formula": "LaCo", "space_group": "P6_3/mmc", "share_of_atoms": 0.103, "formation_energy_eV_per_atom": -0.07, "structure_is_from": "our own calculations"}], "energy_above_that_mixture_meV_per_atom": 94}, "notes_on_the_results": {"notes": ["No lower state came from starting with parallel or opposed spins. The first, coarse run had moments, which died in the relaxation."]}, "run_times": {"relaxation_and_ground_state": ["The learned potential PET-OMat, first guess at the structure, which DFT may not use (13 atoms): 11 s on 4 vCPUs (AMD EPYC).", "r²SCAN single point, 2 runs (13 atoms): 32 s (80 k-points, light settings) and 82 s (24 k-points, spin-polarised) on 4 vCPUs (Intel Xeon).", "r²SCAN single point, 12 runs (13 atoms): from 13 s to 2.0 min (both of those: 80 k-points, spin-polarised, light settings) on 16 vCPUs, summing to 8.0 min.", "r²SCAN relaxation, 2 runs (13 atoms, 100 k-points, spin-polarised, 8 steps): 2.7 to 3.5 min each on 16 vCPUs (Intel Xeon).", "r²SCAN single point with band energies (13 atoms, 120 k-points, bands at 191 k-points): 74 s on 16 vCPUs (Intel Xeon).", "Together these used 4.3 vCPU-hours."]}}